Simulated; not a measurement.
{"formula": "AgMn2S4", "space_group": "Fd-3m", "property": "plasma frequency and Fermi velocity", "method": {"name": "r²SCAN", "program": "The DFT code and BoltzTraP2 26.3.1", "known_error": "In our tests on 28 metals, its plasma frequencies missed the measured ones by 13% in the median and were mostly too high, most of all in the magnets Fe and FeSn, at 1.7 and 2.6 times the measured."}, "notes": ["BoltzTraP2 interpolated the bands from 195 irreducible k-points. The sums over the Fermi surface are at 300 K, without spin–orbit coupling. The plasma frequency is Drude's, unscreened. All electrons are taken to have one mean free path λ, which isn't calculated. Correlations that make electrons heavier are left out.", "These are the figures of the magnetic order that is given, and can change much with that order.", "The remaining notes are on the crystal's structure and ground state.", "Without a U, r²SCAN can turn an insulating sulfide or selenide with moments into a metal, as r²SCAN did GaV₄S₈ in our tests, though most such metals had no gap in HSE06 either.", "r²SCAN can give a metal moments that are too large, or that the real one lacks, and can choose the wrong order."], "values": {"plasma_frequency_eV": 2.21, "rms_fermi_velocity_1e5_m_per_s": 3.16, "resistivity_times_mean_free_path_1e-16_ohm_m2": 34.6, "spin_polarisation_of_current_percent": 100}, "structure": {"origin_choice": 2, "cell": {"a": 10.205}, "sites": [["Ag", "8a", 0.125, 0.125, 0.125], ["Mn", "16d", 0.5, 0.5, 0.5], ["S", "32e", 0.2636, 0.2636, 0.2636]], "relaxed_in": "r²SCAN", "starting_structure": "a calculated one from the Alexandria database"}, "ground_state": {"method": "r²SCAN", "program": "dft", "energy_above_hull_meV_per_atom": 0, "magnetic_order": "ferromagnetic"}, "notes_on_the_results": {"notes": ["The mean plasma frequency is 2.21 eV for the majority spin and 0.00 eV for the minority spin, which add in squares. In these sums the two spins have 0.36 and 0.00 states per eV and atom. With one relaxation time, the current's spin polarisation is 100%, in favour of the majority spin."]}, "run_times": {"this_property": ["r²SCAN single point with band energies, 7 runs (14 atoms, 7×7×7 k-mesh, spin-polarised): from 8 s (bands at 35 k-points) to 35 s (bands at 320 k-points) on 16 vCPUs (AMD EPYC), summing to 2.6 min.", "BoltzTraP2, band interpolation and Boltzmann transport, 4 runs (14 atoms, 15 bands): from 4 s (20 irreducible k-points) to 5 s (195 irreducible k-points) on 4 vCPUs (AMD EPYC), summing to 18 s.", "Together these used 43 vCPU-minutes."]}}